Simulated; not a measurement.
{"formula": "ZrRuSn", "space_group": "P-62m", "property": "electric field gradients and quadrupole couplings", "method": {"name": "r²SCAN", "program": "dft", "known_error": "In our tests on 74 crystals, 83 quadrupole couplings of various elements lay typically 10% from the measured ones, and within 25% four times in five, though small ones can be far off."}, "notes": ["The gradients are for atoms at rest. Vzz is the tensor's principal value of largest size. A coupling is the size of eQVzz/h, for the isotope's tabulated quadrupole moment Q (Stone, IAEA, INDC(NDS)-0833, 2021). A site's number counts its element's sites in the structure's order.", "Spin–orbit coupling is left out, which can move the gradients at and beside Sn. In our tests it moved some heavy elements' by next to nothing, and Bi's in Bi₂Se₃ by over half."], "caution": "Some of these results are doubtful; see the notes after them.", "values": {"sites": {"Zr": {"Vzz_1e21_V_per_m2": 4.02, "asymmetry": 0.51, "isotope": "91Zr", "quadrupole_coupling_size_MHz": 17.1, "highest_NQR_line_MHz": 4.9}, "Ru1": {"Vzz_1e21_V_per_m2": 18.9, "asymmetry": 0.0, "Vzz_axis": "along c", "isotope": "101Ru", "quadrupole_coupling_size_MHz": 210, "highest_NQR_line_MHz": 63.1}, "Ru2": {"Vzz_1e21_V_per_m2": 12.9, "asymmetry": 0.0, "Vzz_axis": "along c", "isotope": "101Ru", "quadrupole_coupling_size_MHz": 144, "highest_NQR_line_MHz": 43.1}, "Sn": {"Vzz_1e21_V_per_m2": 16.3, "asymmetry": 0.13}}}, "structure": {"cell": {"a": 7.639, "c": 3.337}, "sites": [["Zr", "3f", 0.3891, 0, 0], ["Ru", "1a", 0, 0, 0], ["Ru", "2d", "1/3", "2/3", 0.5], ["Sn", "3g", 0.7195, 0, 0.5]], "relaxed_in": "r²SCAN", "starting_structure": "a calculated one from the Alexandria database"}, "ground_state": {"method": "r²SCAN", "program": "dft", "energy_above_hull_meV_per_atom": 42, "magnetic_order": "none"}, "notes_on_the_results": {"notes": ["By Löwdin's projections, Ru1's d orbitals hold 7.57 electrons, and dxy + dx²−y² − (dxz + dyz)/2 − dz² is +0.27, with z along the axis of Vzz; Ru2's d orbitals hold 7.47 electrons, and dxy + dx²−y² − (dxz + dyz)/2 − dz² is +0.16, with z along the axis of Vzz. These counts move charge from anions to cations, so they compare only between sites with like neighbours, and to about 0.03 electron. A positive imbalance makes Vzz more positive, but uneven p orbitals, which aren't counted, often outweigh it.", "At Zr and Sn, a coarser mesh of k-points may change the gradient by up to a quarter, or by 0.04 × 10²¹ V/m² where it is small."]}, "run_times": {"this_property": ["r²SCAN single point with electric field gradients (9 atoms, 2,904 k-points): 20 s on 16 vCPUs (AMD EPYC).", "r²SCAN single point with electric field gradients (9 atoms, 1,539 k-points): 46 s on 4 vCPUs (AMD EPYC).", "r²SCAN single point (9 atoms, 735 k-points): 35 s on 4 vCPUs (AMD EPYC).", "Together these used 11 vCPU-minutes."]}}